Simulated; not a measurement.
{"formula": "HfO2", "space_group": "P4_2/nmc", "property": "thermal expansion", "method": {"name": "the quasi-harmonic approximation to first order (Grüneisen's relation), by finite displacements in r²SCAN", "program": "The DFT code for the forces and stresses, with our own scripts for the phonons and their sums", "known_error": "In our test of r²SCAN on 31 insulators without moments, mostly simple and all bonded in three dimensions, which left out unsettled results, the mean coefficient near 300 K was typically 9% from the measured one, and nine in ten were within 20%."}, "notes": ["The values leave out spin–orbit coupling.", "The remaining notes are on the crystal's structure and ground state.", "The gap in r²SCAN is typically 20 to 30% too narrow, by our tests."], "structure": {"origin_choice": 2, "cell": {"a": 3.577, "c": 5.202}, "sites": [["Hf", "2a", 0.75, 0.25, 0.75], ["O", "4d", 0.25, 0.25, 0.0539]], "relaxed_in": "r²SCAN", "starting_structure": "a calculated one from the Materials Project"}, "values": {"mean_linear_expansion_at_300_K_1e-6_per_K": null}, "ground_state": {"method": "r²SCAN", "program": "dft", "energy_above_hull_meV_per_atom": 48, "magnetic_order": "none"}, "notes_on_the_results": {"notes": ["The expansion isn't settled, since its modes vary too much over the zone: a set of wavevectors and a finer one give mean linear coefficients of 12.8 and 10.8 × 10⁻⁶/K, and differ by up to 3.1 along an axis. The numbers that follow may be far off, and aren't counted as results. The phonons are frozen waves at 4 special wavevectors, in supercells of up to 24 atoms, with the crystal pulled and pushed by up to 0.8%. As a check, a set that samples the zone more coarsely (2 special wavevectors, in supercells of up to 24 atoms) gives a mean coefficient of 12.8 × 10⁻⁶/K and a mean Grüneisen parameter of 2.55. Along an axis the two sets' coefficients differ by up to 3.1 × 10⁻⁶/K. Both sets were chosen from the lattice alone, since none of the learned potentials could guide the choice.", "At 300 K the mean linear coefficient is 10.8 × 10⁻⁶/K: 8.8 across c and 14.9 along c. The mean coefficient is 9.5 at 200 K, 11.5 at 400 K, 11.8 at 500 K, 12.2 at 700 K and 12.4 at 1000 K, and averages 12.0 from 300 to 1000 K. By 1300 K its length along an axis has changed by over 1.7%, beyond which this first-order theory isn't trusted. At face value, and if the crystal stays solid, it gives 12.5 at 1300 K. The modes and the stiffness are kept as at 0 K, so above 300 K a real crystal's coefficient usually rises further than these do. At 100 K these wavevectors give 6.6, which may be far off, since they stand poorly for the lowest modes.", "At 300 K the coefficient is the mean Grüneisen parameter, 2.16, times the heat capacity, 2.83 J/(K cm³), over three times the bulk modulus, 187.9 GPa by Reuss's bound, all at the volume that zero-point motion gives at 0 K. The first two multiply to the thermal pressure coefficient, by which the pressure rises at fixed volume: 6.10 MPa/K. The full quasi-harmonic approximation, which lets the crystal soften as it swells, gives 11.8 × 10⁻⁶/K, and in insulators tends to overshoot.", "The lowest third of the modes, at 123 cm⁻¹ on average and with 85% of their kinetic energy on Hf, have a Grüneisen parameter of 3.09, and add 6.6 × 10⁻⁶/K to the mean coefficient. For the middle third (329 cm⁻¹, 88% on O) those are 1.81 and 3.2, and for the highest (614 cm⁻¹, 98% on O) 0.93 and 1.0. In the coarser set of wavevectors the parameters differ from these by up to 1.03, and the frequencies by up to 1%. Modes with a negative Grüneisen parameter cancel 0% of what the rest adds. In the coarser set that share is 0%.", "If the cell were held, the thermal pressure would grow by 6.52 across c and 5.69 along c, in MPa/K. The compliances that turn that into strain, at the volume of 0 K, are S₁₁ + S₁₂ = 1.67, S₁₃ = −0.37 and S₃₃ = 3.45 per TPa.", "Zero-point motion changes the static crystal's volume by +0.66%, and warming to 300 K by a further +0.65%, which makes 11.24 Å³ per atom. That takes the bulk modulus from the static crystal's 194.1 GPa to 181.3. The heat capacity at 300 K is 19.0 J/(K·mol of atoms) at constant volume, and 19.4 at constant pressure.", "In DFT the crystal passes our test of stability at the wavevectors that give these numbers, at the volume that it has at rest. But in the learned potentials PET-OMAD, PET-MAD and PET-OMat, which relax the structure in place of DFT, the crystal has imaginary modes of 37i, 49i and 43i cm⁻¹ at rest or under a slight strain. None of the distortions that DFT tried, frozen in with nothing relaxed, lowers its energy noticeably. If it has a very soft mode after all, so few wavevectors miss what that adds. Left out are defects, melting and other changes of phase, and any anharmonicity beyond the modes' shift with strain.", "A separate calculation of its harmonic spectrum, by frozen waves, found no imaginary mode at its own wavevectors.", "The remaining notes are on the crystal's structure and ground state.", "The crystal lies 48 meV per atom above another structure of this formula, a measured one (COD 1528988) in space group P2_1/c."]}, "run_times": {"this_property": ["The learned potential PET-OMAD, relaxation, and quasi-harmonic phonons in supercells (6-atom unit cell): 67 s on 4 vCPUs (AMD EPYC).", "The learned potential PET-MAD, relaxation, and quasi-harmonic phonons in supercells (6-atom unit cell): 1.9 min on 4 vCPUs (AMD EPYC).", "The learned potential PET-OMat, relaxation, and quasi-harmonic phonons in supercells (6-atom unit cell): 66 s on 4 vCPUs (Intel Xeon).", "The learned potential PET-MAD, search for soft phonons and shears in small supercells, with nothing relaxed (6-atom unit cell, 23 irreducible q-points): 48 s on 4 vCPUs (Intel Xeon).", "The learned potential PET-OMat, search for soft phonons and shears in small supercells, with nothing relaxed (6-atom unit cell, 23 irreducible q-points): 33 s on 4 vCPUs (Intel Xeon).", "r²SCAN single point, 74 runs: from 5 s (6 atoms, 360 k-points) to 1.8 min (24 atoms, 144 k-points) on 4 vCPUs, summing to 72 min.", "r²SCAN single point, 18 runs (24 atoms, 48 k-points): 11 to 49 s each on 16 vCPUs, summing to 6.4 min.", "Together these used 6.9 vCPU-hours."]}}